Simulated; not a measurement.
{"formula": "ZrW2Fe9", "space_group": "R-3m", "property": "magnetic ground state among collinear orders", "method": {"name": "r²SCAN", "program": "dft", "known_error": "On metals of V to Ni other than oxides and halides in our tests, it told rightly whether a magnet has a net moment or is an antiferromagnet in 82 of 96, made strong magnets' net moments 14% too large on average, and gave moments to 13 of 22 that have no magnetic order. Its competing phases and elements may have used any of our builds. Put on one zero, their energies agreed within 0.13 meV per atom in nine of ten, but about one magnetic run in fifty ended in another state."}, "notes": ["The moments are spins alone, and a site's is that within a sphere whose radius is about 0.4 of its atom's shortest bond.", "A label such as Fe1 counts that element's sites, in the structure's order.", "The values with spin–orbit coupling rest on a further run, with no atom moved and the spins started along c. All the others leave it out.", "The polarisation is averaged over about 0.1 eV.", "Moments that are too large can reverse the polarisation's sign, as they do in iron.", "r²SCAN puts the magnetic metals Cr, Fe and Co too low in energy beside many of their compounds, so one that has been made can seem unstable, most of all where that element is among its competing phases.", "In our tests r²SCAN made most magnetic metals' net moments too large, a few by over half. A weak moment can be several times too large, and even a large one may not be real."], "caution": "Some of these results are doubtful; see the notes after them.", "values": {"magnetic_order": "ferromagnetic", "kind_of_order_is_decided_in_this_method": true, "net_moment_μB_per_formula_unit": 20.65, "magnetisation_T": 1.52, "site_moments_μB": {"Zr": -0.46, "W": -0.12, "Fe1": 2.4, "Fe2": 2.61, "Fe3": 2.55}, "spin_polarisation_at_fermi_level_percent": 16, "with_spin_orbit": {"sizes_of_spin_moments_μB": {"Zr": 0.45, "Fe": {"from": 2.4, "to": 2.61}}, "net_spin_moment_μB_per_formula_unit": 20.61}, "without_it_on_the_same_k_points": {"sizes_of_spin_moments_μB": {"Zr": 0.46, "Fe": {"from": 2.42, "to": 2.61}}, "net_spin_moment_μB_per_formula_unit": 20.68}, "list_of_orders": [{"order": "parallel spins", "energy_meV_per_magnetic_atom": 0}, {"order": "spins opposed in half of the Fe1–Fe3 pairs at 2.38 Å, none of the Fe2–Fe3 pairs at 2.44 Å, none at 2.46 Å and half of the Fe1–Fe2 pairs at 3.94 Å", "energy_meV_per_magnetic_atom": 13.7}, {"order": "spins opposed in half of the Fe1–Fe3 pairs at 2.38 Å, half of the Fe2–Fe3 pairs at 2.44 Å, half at 2.46 Å and none of the Fe1–Fe2 pairs at 3.94 Å", "energy_meV_per_magnetic_atom": 121}, {"order": "spins opposed in all of the Fe1–Fe3 pairs at 2.38 Å, all of the Fe2–Fe3 pairs at 2.44 Å, none at 2.46 Å and all of the Fe1–Fe2 pairs at 3.94 Å", "energy_meV_per_magnetic_atom": 238}]}, "structure": {"cell": {"a": 4.823, "c": 23.607}, "sites": [["Zr", "3a", 0, 0, 0], ["W", "6c", 0, 0, 0.148], ["Fe", "3b", 0, 0, 0.5], ["Fe", "6c", 0, 0, 0.3331], ["Fe", "18h", 0.1654, 0.8346, 0.2479]], "relaxed_in": "r²SCAN", "starting_structure": "a calculated one from the Alexandria database"}, "ground_state": {"method": "r²SCAN", "program": "dft", "energy_above_hull_meV_per_atom": 131}, "notes_on_the_results": {"notes": ["By their coarse meshes of k-points, the list's energies can be several meV off.", "The opposed moments on Zr are too small to count in the order's name, and over 0.5 μB they would make it ferrimagnetic.", "This is the lowest state found from 16 collinear starts. The list's distances and energies, per Fe, are from rougher runs with fewer k-points, on the structure relaxed from parallel spins. With the two compared states relaxed and with the full k-points, the best other state lies 11.7 meV per Fe higher. The list leaves out further states, from +133 up."]}}